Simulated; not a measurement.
{"title": "Diffusion of La through ZrC, by Zr vacancies", "series": ["Guests in ZrC, on the Zr site", "La in conducting carbides, on a metal's site"], "method": "Plane-wave PAW DFT in our DFT code, in a neutral periodic cell of the ideal crystal, of fixed size, at 0 K, with no zero-point energy or spin–orbit coupling. The learned potentials PET-MAD-S 1.6 and PET-OMat-S 1.0 proposed starting structures, and give none of the values. r²SCAN relaxed them with quicker settings: a 2×2×2 k-mesh, a smearing of 0.2 eV, coarser grids, larger cores for a host's late metals, and plane waves that fade out around 390 eV. r²SCAN's energies are single points at those structures, on a 5×5×5 mesh (interpolated from a coarser one) with that cutoff at 390 eV and a search for lower electronic and magnetic states, and are extrapolated from a smearing of 0.1 eV to none. PBEsol, RPBE and optB86b-vdW gave single points on the coarse mesh, with spin only where r²SCAN has moments and with those structures stretched to each one's own lattice, and take r²SCAN's correction for the mesh.", "search": "As the barrier was high, each potential led a search of its own. In the one that is kept, the potential found 64 forms and tried 192 paths between them. Over both, r²SCAN made 108 relaxations, screened the saddles that could matter by single points, and made 72 climbing-image elastic bands, from bent starts. No saddle's vibrations were calculated. The search allows one vacancy, within 6.0 Å of the guest, and at most one host atom on a wrong site, so it leaves out clusters of vacancies. This is diffusion through the perfect lattice, while in a real film grain boundaries are often much faster.", "definitions": "The migration barrier is the highest saddle of the lowest path found on which the guest can travel without end, over the defect's lowest form. The pair has to travel as a whole, so the vacancy must also get round the guest, or leave it and come back. A binding energy is positive where the two attract. The activation energies are the highest saddle over the lone guest on its site, with and without the cost of making the vacancy, and hold at low temperature while few guests are paired. But where a vacancy costs less than the binding energy, most guests on these sites are paired in equilibrium, so the one with equilibrium vacancies counts from the pair, and equals the migration barrier. Clusters aren't allowed for. A guest that prefers another sort of site has to pay that difference too. A removed host atom goes to a reservoir at either of two limits. Each is where the host meets that pure element (hexagonal close-packed Zr; diamond) or, if that comes first, where the other element's vacancies cost nothing. Each method has its own limits, which are named as in r²SCAN. These are outer bounds, which ignore antisites, the host's other compounds and any that the guest would form. A relaxation volume is by how much the defect would swell a free crystal, and directions are on the conventional cell's three axes.", "known_errors": "Against measurements, the main method's activation energies with equilibrium vacancies, taken at a pure element's chemical potential or midway between the two and not at these records' narrower limits, were 51% off on average (2.25 eV, and at worst 101% too high, for Mo in MoSi₂) for 10 cases in TiC, ZrC, NbC, NiAl, MoSi₂, TiSi₂, CoSi₂ and TiN, and 9 were too high. That misses our mark for the values. The other functionals erred alike. The cell's size and the search's limits explain a part. The rest, which wasn't tested, is probably that real samples are off stoichiometry, and diffuse by clusters of defects or along boundaries. So diffusion in a real film may be many decades faster. The barrier wasn't checked apart from the other terms. In tests, a final mesh 1.6 times as dense moved 9 barriers by 0.01 eV on average (0.4% of their size, and 0.03 eV at most), and 21 vacancies' formation energies by 0.03 eV on average (1.4% of their size, and 0.13 eV at most). Cells of twice the size moved 14 barriers by 0.09 eV on average (3.0% of their size, and 0.39 eV at most), and 12 vacancies' formation energies by 0.07 eV on average (2.3% of their size, and 0.29 eV at most). VASP in our DFT code's place moved 7 barriers by 0.01 eV on average (0.3% of their size, and 0.02 eV at most), and 4 vacancies' formation energies by 0.01 eV on average (0.3% of their size, and 0.02 eV at most). The search can miss a lower path or form. Of 53 routes that a test searched again, twice as hard and with other potentials, 4 ended with a saddle or a resting form over 0.1 eV lower, and 2 with one that much higher, by up to 23% of the barrier. Binding energies are less sure in proportion. The denser mesh moved 7 of them by 0.03 eV on average (9% of their size, and 0.06 eV at most), and the larger cells moved 10 by 0.04 eV (10%, and 0.14 eV at most).", "host": {"name": "ZrC", "structure": "rock salt", "space_group": "Fm-3m (225)", "r²SCAN lattice constants, Å": [4.712, 4.712, 4.712], "r²SCAN bulk modulus, GPa": 230, "supercell": "128 sites, at least 13.33 Å from their images", "formation energy, eV per atom": {"r²SCAN": -1.06, "PBEsol": -0.93, "RPBE": -0.92, "optB86b-vdW": -0.99}, "r²SCAN mean Bader charges, e": {"Zr": 2.0, "C": -2.0}, "r²SCAN chemical potentials, in eV from the pure elements'": {"Zr-rich (where C vacancies cost nothing)": {"Zr": -0.98, "C": -1.14}, "C-rich": {"Zr": -2.13, "C": 0.0}}}, "values": {"vacancy's formation energy, eV": {"against pure Zr": {"r²SCAN": 8.07, "PBEsol": 7.75, "RPBE": 7.06, "optB86b-vdW": 8.17}, "Zr-rich (where C vacancies cost nothing)": {"r²SCAN": 7.08, "PBEsol": 6.85, "RPBE": 6.09, "optB86b-vdW": 7.38}, "C-rich": {"r²SCAN": 5.94, "PBEsol": 5.88, "RPBE": 5.21, "optB86b-vdW": 6.19}}, "activation energy with equilibrium vacancies, eV": {"Zr-rich (where C vacancies cost nothing)": {"r²SCAN": 9.22, "PBEsol": 9.19, "RPBE": 8.4, "optB86b-vdW": 9.53}, "C-rich": {"r²SCAN": 8.08, "PBEsol": 8.22, "RPBE": 7.52, "optB86b-vdW": 8.34}}, "the lone vacancy": "It rebuilds itself, which gains 1.78 eV in r²SCAN with the quicker settings. Empty or shared sites: Zr, C, C. An atom of C lies off the sites, 1.35 Å from an atom of C. An atom of C lies off the sites, 1.35 Å from an atom of C.", "activation energy at a fixed concentration of vacancies, eV": {"r²SCAN": 2.14, "RPBE": 2.31}, "the path's highest hop that moves the guest": {"in which": "the guest moves 2.59 Å", "its top over the lowest pair, eV": {"r²SCAN": 4.02, "PBEsol": 4.62, "RPBE": 4.07, "optB86b-vdW": 4.27}}, "directions": "That barrier is for travel in all three dimensions."}, "the lowest form, in r²SCAN": {"form": "The guest is on a site of Zr, 0.34 Å from its centre. Empty or shared sites: C (2.1 Å from the guest), C (2.2 Å from the guest), Zr (3.0 Å from the guest). An atom of C (2.8 Å from the guest) lies off the sites, 1.39 Å from an atom of C. An atom of C (3.5 Å from the guest) lies off the sites, 1.34 Å from an atom of C.", "guest's nearest atoms' distances, Å": {"C": [2.51, 2.52, 2.61, 2.62, 2.83]}, "guest's Bader charge, e": 1.43, "guest's Bader volume, Å³": 20.5, "guest's moment, μB": 0.0, "relaxation volume, Å³": 10.1, "atoms around the guest (x y z from it, Å)": "C 2.49 -0.24 -0.21; C -2.50 -0.24 -0.22; C -0.01 -0.22 -2.60; C -0.01 -2.61 -0.18; C -1.12 1.86 1.80; Zr -2.51 -0.22 2.13; Zr 2.55 2.10 -0.20; Zr 2.54 -0.23 2.14; Zr -2.57 2.12 -0.25; Zr -0.01 2.09 -2.73; Zr -0.01 -2.75 2.13; C -0.36 3.02 1.70; Zr 2.35 -0.25 -2.57"}, "the highest saddle, in r²SCAN": {"on a hop in which": "the guest moves 2.59 Å", "guest's nearest atoms' distances, Å": {"C": [2.19, 2.6, 2.77, 2.77]}, "guest's Bader charge, e": 1.4, "guest's Bader volume, Å³": 22.1, "guest's moment, μB": 0.0, "relaxation volume, Å³": 17.9, "atoms around the guest (x y z from it, Å)": "C -1.55 0.08 -1.55; C -0.16 2.59 -0.16; C 0.84 2.42 -1.07; C -1.07 2.42 0.84; C 0.97 -2.41 -1.25; C -1.25 -2.41 0.97; Zr 1.03 -2.61 1.03; Zr -1.37 -2.44 -1.37; Zr 1.33 2.66 1.33; Zr -1.64 2.40 -1.64"}, "path": {"about": "Energies here are r²SCAN's with the quicker settings, over form A, which is the lowest with the final ones. These hops can be repeated without end, and each round advances the guest by 1.67 Å along [1 -1 0] on average.", "forms": {"A": {"energy, eV": 0.0, "form": "The guest is on a site of Zr, 0.34 Å from its centre. Empty or shared sites: C (2.1 Å from the guest), C (2.2 Å from the guest), Zr (3.0 Å from the guest). An atom of C (2.8 Å from the guest) lies off the sites, 1.39 Å from an atom of C. An atom of C (3.5 Å from the guest) lies off the sites, 1.34 Å from an atom of C."}, "B": {"energy, eV": 0.07, "form": "The guest is on a site of Zr, 0.36 Å from its centre. Empty or shared sites: C (2.1 Å from the guest), C (2.1 Å from the guest), Zr (3.0 Å from the guest). An atom of C (2.9 Å from the guest) lies off the sites, 1.41 Å from an atom of C. An atom of C (3.9 Å from the guest) lies off the sites, 1.48 Å from an atom of C."}, "C": {"energy, eV": 0.3, "form": "The guest is on a site of Zr, 0.33 Å from its centre. Empty or shared sites: C (2.0 Å from the guest), Zr (3.0 Å from the guest). An atom of C (3.4 Å from the guest) lies off the sites, 1.34 Å from an atom of C."}, "D": {"energy, eV": 0.99, "form": "The guest is on a site of Zr, 0.24 Å from its centre. Empty or shared sites: C (2.1 Å from the guest), C (2.3 Å from the guest), Zr (3.1 Å from the guest), C (3.9 Å from the guest). An atom of C (2.5 Å from the guest) lies off the sites, 1.46 Å from an atom of C. An atom of C (3.5 Å from the guest) lies off the sites, 1.46 Å from an atom of C. An atom of C (3.7 Å from the guest) lies off the sites, 1.4 Å from an atom of C."}, "E": {"energy, eV": 0.9, "form": "The guest is on a site of Zr, 0.32 Å from its centre. Empty or shared sites: C (2.1 Å from the guest), Zr (3.1 Å from the guest), C (3.9 Å from the guest). An atom of C (3.5 Å from the guest) lies off the sites, 1.33 Å from an atom of C. An atom of C (3.5 Å from the guest) lies off the sites, 1.33 Å from an atom of C."}, "F": {"energy, eV": 1.38, "form": "The guest is on a site of Zr, 0.17 Å from its centre. Empty or shared sites: Zr (3.2 Å from the guest), C (3.9 Å from the guest). An atom of C (3.6 Å from the guest) lies off the sites, 1.33 Å from an atom of C."}, "G": {"energy, eV": 0.63, "form": "The guest is on a site of Zr, 0.36 Å from its centre. Empty or shared sites: C (2.0 Å from the guest), Zr (3.0 Å from the guest). An atom of C (3.7 Å from the guest) lies off the sites, 1.34 Å from an atom of C."}, "H": {"energy, eV": 1.95, "form": "The guest is on a site of Zr, 0.37 Å from its centre. Empty or shared sites: C (2.0 Å from the guest), Zr (3.0 Å from the guest). An atom of C (2.8 Å from the guest) lies off the sites, 1.29 Å from an atom of C."}, "I": {"energy, eV": 3.3, "form": "The guest is on a site of Zr, 0.38 Å from its centre. Empty or shared sites: C (2.0 Å from the guest), Zr (3.0 Å from the guest). An atom of C (2.7 Å from the guest) lies off the sites, 1.34 Å from an atom of C."}, "J": {"energy, eV": 2.59, "form": "The guest is on a site of Zr, 0.3 Å from its centre. Empty or shared sites: C (2.1 Å from the guest), Zr (3.1 Å from the guest), C (3.9 Å from the guest). An atom of C (3.2 Å from the guest) lies off the sites, 1.4 Å from an atom of C. An atom of C (3.4 Å from the guest) lies off the sites, 1.34 Å from an atom of C."}, "K": {"energy, eV": 2.79, "form": "The guest is on a site of Zr, 0.2 Å from its centre. Empty or shared sites: C (2.2 Å from the guest), Zr (3.1 Å from the guest), C (3.9 Å from the guest). An atom of C (3.6 Å from the guest) lies off the sites, 1.32 Å from an atom of C. An atom of C (3.7 Å from the guest) lies off the sites, 1.49 Å from an atom of C."}}, "hops": [{"from": "A", "to": "B", "in which": "an atom of C moves 1.14 Å", "top, eV": 0.55}, {"from": "B", "to": "A", "in which": "an atom of C moves 1.14 Å", "top, eV": 0.55}, {"from": "A", "to": "C", "in which": "an atom of C moves 2.08 Å", "top, eV": 1.23}, {"from": "C", "to": "D", "in which": "an atom of C moves 2.3 Å", "top, eV": null, "note": "Its top wasn't converged in DFT, but was judged to lie below the highest."}, {"from": "D", "to": "E", "in which": "an atom of C moves 0.75 Å and an atom of C moves 0.65 Å", "top, eV": null, "note": "Its top wasn't converged in DFT, but was judged to lie below the highest."}, {"from": "E", "to": "F", "in which": "an atom of C moves 2.05 Å", "top, eV": null, "note": "Its top wasn't converged in DFT, but was judged to lie below the highest."}, {"from": "F", "to": "G", "in which": "an atom of C moves 2.05 Å and an atom of C moves 1.82 Å", "top, eV": null, "note": "Its top wasn't converged in DFT, but was judged to lie below the highest."}, {"from": "G", "to": "H", "in which": "an atom of C moves 1.3 Å", "top, eV": null, "note": "Its top wasn't converged in DFT, but was judged to lie below the highest."}, {"from": "H", "to": "I", "in which": "an atom of C moves 1.58 Å", "top, eV": 3.86}, {"from": "I", "to": "I", "in which": "the guest moves 2.59 Å", "top, eV": 4.09}, {"from": "I", "to": "H", "in which": "an atom of C moves 1.58 Å", "top, eV": 3.86}, {"from": "H", "to": "G", "in which": "an atom of C moves 1.3 Å", "top, eV": null, "note": "Its top wasn't converged in DFT, but was judged to lie below the highest."}, {"from": "G", "to": "F", "in which": "an atom of C moves 2.05 Å and an atom of C moves 1.82 Å", "top, eV": null, "note": "Its top wasn't converged in DFT, but was judged to lie below the highest."}, {"from": "F", "to": "E", "in which": "an atom of C moves 2.05 Å", "top, eV": null, "note": "Its top wasn't converged in DFT, but was judged to lie below the highest."}, {"from": "E", "to": "D", "in which": "an atom of C moves 0.75 Å and an atom of C moves 0.65 Å", "top, eV": null, "note": "Its top wasn't converged in DFT, but was judged to lie below the highest."}, {"from": "D", "to": "C", "in which": "an atom of C moves 2.3 Å", "top, eV": null, "note": "Its top wasn't converged in DFT, but was judged to lie below the highest."}, {"from": "C", "to": "J", "in which": "an atom of C moves 1.7 Å", "top, eV": 3.44}, {"from": "J", "to": "K", "in which": "an atom of C moves 0.69 Å", "top, eV": 2.97}, {"from": "K", "to": "K", "in which": "an atom of Zr moves 3.5 Å", "top, eV": 3.95}, {"from": "K", "to": "J", "in which": "an atom of C moves 0.69 Å", "top, eV": 2.97}, {"from": "J", "to": "C", "in which": "an atom of C moves 1.7 Å", "top, eV": 3.44}, {"from": "C", "to": "A", "in which": "an atom of C moves 2.08 Å", "top, eV": 1.23}]}, "run_times": ["r²SCAN relaxation of the perfect supercell, in our DFT code (128 atoms): 56 s on 16 vCPUs (AMD EPYC).", "r²SCAN single points at the full cutoff, on the fine mesh with a search for lower electronic states, and on the coarse mesh, in our DFT code (128 atoms): 667 s on 16 vCPUs (AMD EPYC).", "single points in PBEsol, RPBE, optB86b-vdW, in our DFT code (128 atoms): 83 s on 8 vCPUs (AMD EPYC).", "relaxations of a reference crystal or molecule in each functional, in our DFT code, 8 runs (2 to 8 atoms): 4 to 21 s each on 8 vCPUs (AMD EPYC).", "a search for forms and paths with the learned potential PET-OMat-S 1.0, which only proposes structures (127 atoms): 3,532 s on 8 vCPUs (AMD EPYC).", "a stretch of the search for the lowest path, which is many r²SCAN relaxations and elastic bands, in our DFT code, 2 runs (127 atoms): 537 to 1,273 s each on one H100.", "a search for forms and paths with the learned potential PET-MAD-S 1.6, which only proposes structures (127 atoms): 6,884 s on 8 vCPUs (Intel Xeon).", "r²SCAN single points at the full cutoff, on the fine mesh with a search for lower electronic states, and on the coarse mesh, in our DFT code, 10 runs (127 to 128 atoms): 26 to 82 s each on one H100.", "single points in PBEsol, RPBE, optB86b-vdW, in our DFT code, 3 runs (127 to 128 atoms): 12 to 77 s each on one H100.", "a search for single sites' forms with the learned potential PET-OMat-S 1.0, which only proposes structures, 2 runs (127 to 128 atoms): 75 to 346 s each on 4 vCPUs (AMD EPYC).", "r²SCAN relaxations of one site, in our DFT code, 2 runs (127 to 128 atoms): 75 to 669 s each on 8 vCPUs (AMD EPYC, AMD EPYC 9755)."]}